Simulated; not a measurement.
{"material": "amorphous SiO₂/largely crystalline HfO₂ with an oxide layer of 75% Ti and 25% Ta", "family": "dipole layers between amorphous silica and largely crystalline hafnia", "design": {"dopant": "Ti", "codopant": "Ta", "share": 25}, "added_cations_1e14_per_cm2": {"Ta": 1.81, "Ti": 5.44}, "method": "Learned potentials made this structure. NEP89 quenched the two films, and PET-MAD relaxed them, and then, with every mass set to 25 u, melted the middle of the stack at 5000 K, held it at 3200 K for 4.5 ps, cooled it to 1400 K in 9 ps and then to 100 K, and relaxed it. r²SCAN at 500 eV (PAW, Γ point, dipole correction) then relaxed it for up to 12 steps, towards 0.12 eV/Å. Atoms tagged 0 stayed where the potentials put them, and those tagged 2 moved as one body. The undoped stacks' and crystalline oxides' values were calculated beforehand in the DFT code, with the same PAW files. A threshold shift is the vacuum step of a blank, which is the same stack with a layer of HfO₂, less this stack's.", "check_against_measurements": "This method missed its check: for six elements, differences between mean shifts were 0.32 V off, where 0.25 was allowed and predicting no change gives 0.44. That supports a large change's direction, and not its size. The other quantities are unchecked. Measured with Ti alone, in other stacks: about +0.25 V for 1 nm of its oxide (Maeng et al., Applied Physics Letters 96, 082905, 2010).", "limits": "There is no silicon channel, gate metal or fixed charge, and the layer was put at the interface by hand. The potentials have no explicit long-range electrostatics. PET-MAD's energies favour large dipoles more than r²SCAN's do, so it probably exaggerates differences between layers. The slab's free faces can set its gap. The melt's height is fixed by an assumed volume for each oxide, which the added thickness mostly repeats.", "note": "This is one small glass. Its step scatters from glass to glass by 0.6 to 1.2 V, depending on the layer, so only the mean of many is a prediction. A state's shares are as the DFT code divides it among the atoms, and another division would give other shares.", "zero_of_the_shifts": "The blank only adds HfO₂ to HfO₂, which should shift nothing, yet its vacuum step lies 0.26 ± 0.05 V from that of the stack with no layer, for an unknown cause. So the zero of these shifts is unsure by about that much, and those from the blank were mostly more negative than the measured ones.", "threshold_shift_of_all_cells_V": {"mean": -0.002, "standard_error": 0.066, "cells": 128, "mean_from_the_stack_with_no_layer": 0.263}, "r2SCAN": {"vacuum_step_hafnia_less_silica_eV": -0.417, "slab_gap_eV": 2.598, "highest_filled_state_shares": {"Si": 0.0, "O": 0.94, "Hf": 0.06, "Ti": 0.0, "Ta": 0.0}, "lowest_empty_state_shares": {"Si": 0.0, "O": 0.25, "Hf": 0.05, "Ti": 0.7, "Ta": 0.01}, "threshold_shift_V": -0.743, "largest_force_left_eV_per_angstrom": 0.093, "dopants": {"Ta": {"effective_coordination_number": 4.79, "oxygen_bond_angstrom": 1.934, "share_of_its_oxygens_on_Si": 0.09, "share_of_its_oxygens_on_Hf": 0.82}, "Ti": {"effective_coordination_number": 4.48, "oxygen_bond_angstrom": 1.865, "share_of_its_oxygens_on_Si": 0.33, "share_of_its_oxygens_on_Hf": 0.67}}, "Si_O_Si_bridges": 42, "oxygens_on_one_Si": 12, "O_O_bonds": 0}, "structure_from_the_learned_potentials": {"cell_angstrom": [10.5, 10.5, 30.0], "elements": "Si Si O O Si O Si O Si Si O O O O O O Si O O Si O O Si O O O O O Si O O O O Si O O Si Si O O Si O Si Si O O Si Si O O O O O O Si O O O O O O O Si O O Si O Si Si O O Si O O O O O O Hf O Hf O O O Hf O O O O O O O Hf O O Hf O O O Hf O Hf Hf Hf Hf O Hf O Hf Hf O Hf O O O O O Hf O O Hf Hf O O Hf Hf O O O O O O O O O Hf Hf O O O Hf O Hf Hf O Ti Ta O O O O O O O Ti Ti O O Ti O O Ti O O O Ta Ti O O", "tags": "0101000011100001110111100100111111100110000111000101011000111001111011102221111221112111112212221111212212212112212121122121211112111222112111121111111111111111111111111", "positions_angstrom": [[4.026, 0.804, 6.424], [8.818, 4.587, 10.707], [7.85, 9.579, 5.578], [8.045, 5.923, 10.216], [6.425, 9.243, 6.336], [7.815, 1.216, 8.792], [9.622, 6.257, 6.253], [5.628, 2.714, 9.072], [4.963, 8.044, 10.957], [2.586, 2.544, 11.08], [2.636, 5.901, 11.915], [0.784, 2.546, 5.733], [5.471, 4.987, 5.784], [0.204, 5.222, 5.553], [9.85, 6.064, 7.872], [6.175, 7.701, 9.956], [6.942, 2.135, 9.823], [2.047, 9.723, 9.579], [6.724, 6.075, 7.845], [6.648, 6.233, 9.455], [10.23, 4.478, 9.93], [3.541, 3.691, 10.466], [0.484, 6.442, 15.267], [9.876, 7.841, 5.906], [8.093, 5.905, 5.744], [4.905, 9.628, 11.342], [2.8, 4.302, 5.672], [1.184, 4.244, 7.746], [8.354, 10.056, 14.334], [6.406, 1.38, 11.177], [1.73, 6.08, 9.317], [1.967, 1.821, 9.763], [6.914, 2.946, 13.218], [4.674, 3.994, 9.364], [5.535, 5.193, 10.004], [3.598, 0.368, 7.958], [8.024, 10.09, 8.702], [2.26, 6.788, 10.635], [5.081, 7.192, 12.329], [4.524, 2.376, 6.268], [1.084, 0.961, 6.036], [5.212, 10.276, 5.952], [9.383, 9.387, 6.148], [9.095, 10.201, 11.59], [9.565, 5.844, 15.684], [3.542, 1.427, 11.788], [1.238, 4.073, 6.134], [2.177, 0.593, 8.746], [4.113, 4.438, 7.925], [4.026, 10.309, 13.859], [6.049, 7.687, 5.937], [3.575, 7.634, 10.222], [2.629, 0.649, 5.556], [8.311, 9.653, 10.264], [7.226, 1.525, 12.592], [6.734, 9.429, 7.938], [9.28, 9.691, 7.753], [1.032, 0.646, 7.624], [7.887, 3.346, 10.303], [1.481, 3.129, 12.113], [1.009, 7.773, 11.047], [10.432, 10.447, 5.455], [4.257, 4.004, 6.368], [8.743, 1.231, 12.039], [9.421, 0.612, 15.027], [1.365, 9.328, 10.955], [0.15, 10.297, 11.227], [0.467, 5.274, 8.766], [3.863, 10.44, 12.273], [8.896, 9.323, 12.955], [2.455, 9.511, 12.182], [6.55, 6.152, 6.251], [5.431, 9.788, 23.733], [7.896, 8.369, 22.39], [2.881, 9.912, 23.846], [3.3, 8.149, 17.974], [10.132, 3.195, 14.65], [0.224, 1.123, 21.901], [0.225, 2.214, 18.864], [10.404, 9.94, 23.889], [9.732, 1.366, 23.536], [0.294, 9.011, 17.636], [0.064, 8.143, 21.762], [5.145, 2.178, 15.336], [9.5, 4.703, 23.404], [5.35, 9.157, 16.075], [7.336, 0.187, 17.554], [10.41, 6.44, 19.422], [3.76, 9.966, 20.002], [10.467, 5.187, 21.762], [2.992, 6.57, 23.774], [7.921, 4.517, 22.22], [4.182, 8.043, 19.857], [0.496, 3.028, 23.683], [8.365, 6.395, 23.864], [6.652, 9.974, 22.163], [0.592, 7.975, 14.745], [2.663, 9.831, 16.075], [5.275, 5.102, 21.699], [9.386, 10.415, 17.013], [5.46, 1.313, 21.928], [4.293, 7.266, 16.474], [4.136, 8.252, 23.285], [1.826, 3.024, 22.157], [3.904, 4.864, 20.062], [2.648, 8.279, 21.87], [1.537, 9.975, 22.24], [7.253, 0.097, 20.318], [4.188, 1.066, 23.537], [10.105, 8.35, 19.449], [3.614, 3.009, 20.712], [9.558, 8.044, 23.441], [0.305, 6.455, 23.745], [5.374, 8.206, 21.586], [2.726, 4.817, 21.93], [5.893, 8.565, 18.812], [5.713, 1.756, 24.545], [8.958, 4.134, 16.544], [9.559, 0.398, 19.041], [8.583, 2.975, 24.245], [6.862, 6.344, 22.347], [9.329, 4.895, 20.095], [7.971, 0.885, 22.815], [0.73, 3.438, 20.341], [4.255, 4.953, 23.439], [4.445, 0.414, 15.862], [8.148, 9.137, 15.652], [6.292, 6.951, 16.875], [3.984, 0.732, 17.74], [3.412, 3.03, 23.608], [5.941, 2.21, 19.129], [5.284, 6.117, 19.189], [1.062, 5.478, 14.025], [5.484, 6.782, 23.721], [2.666, 1.161, 22.016], [1.619, 6.479, 22.176], [4.14, 1.406, 19.743], [3.438, 7.499, 14.563], [5.944, 4.308, 24.225], [8.192, 5.078, 18.222], [2.069, 9.205, 14.346], [2.823, 6.514, 20.2], [2.147, 10.02, 18.201], [6.773, 2.822, 23.306], [0.725, 0.971, 16.952], [0.722, 1.722, 15.232], [7.646, 1.444, 19.104], [7.175, 4.153, 15.715], [0.43, 3.83, 17.506], [7.022, 0.369, 13.756], [3.099, 4.026, 18.389], [9.299, 4.601, 12.254], [1.531, 6.155, 16.486], [8.752, 2.872, 19.873], [6.786, 8.882, 17.285], [3.872, 6.198, 13.238], [4.721, 4.755, 13.742], [3.943, 5.314, 16.27], [0.285, 4.088, 13.171], [7.776, 6.349, 20.416], [2.026, 1.344, 19.156], [5.913, 3.601, 14.612], [1.251, 9.407, 19.978], [1.327, 0.571, 14.062], [8.31, 8.101, 18.282], [2.315, 4.397, 16.779], [7.059, 6.529, 18.63], [8.882, 2.19, 17.403], [2.19, 2.9, 15.606]]}, "structure_after_r2SCAN": {"cell_angstrom": [10.5, 10.5, 30.0], "elements": "Si Si O O Si O Si O Si Si O O O O O O Si O O Si O O Si O O O O O Si O O O O Si O O Si Si O O Si O Si Si O O Si Si O O O O O O Si O O O O O O O Si O O Si O Si Si O O Si O O O O O O Hf O Hf O O O Hf O O O O O O O Hf O O Hf O O O Hf O Hf Hf Hf Hf O Hf O Hf Hf O Hf O O O O O Hf O O Hf Hf O O Hf Hf O O O O O O O O O Hf Hf O O O Hf O Hf Hf O Ti Ta O O O O O O O Ti Ti O O Ti O O Ti O O O Ta Ti O O", "tags": "0101000011100001110111100100111111100110000111000101011000111001111011102221111221112111112212221111212212212112212121122121211112111222112111121111111111111111111111111", "positions_angstrom": [[4.026, 0.804, 6.424], [8.794, 4.59, 10.7], [7.85, 9.579, 5.578], [8.025, 5.93, 10.216], [6.425, 9.243, 6.336], [7.815, 1.216, 8.792], [9.622, 6.257, 6.253], [5.628, 2.714, 9.072], [4.958, 8.054, 10.957], [2.583, 2.527, 11.095], [2.648, 5.912, 11.942], [0.784, 2.546, 5.733], [5.471, 4.987, 5.784], [0.204, 5.222, 5.553], [9.85, 6.064, 7.872], [6.158, 7.712, 9.941], [6.938, 2.132, 9.819], [2.027, 9.718, 9.569], [6.724, 6.075, 7.845], [6.63, 6.24, 9.455], [10.218, 4.5, 9.937], [3.549, 3.67, 10.484], [0.368, 6.347, 15.234], [9.876, 7.841, 5.906], [8.093, 5.905, 5.744], [4.877, 9.635, 11.349], [2.8, 4.302, 5.672], [1.184, 4.244, 7.746], [8.272, 9.952, 14.303], [6.398, 1.364, 11.157], [1.749, 6.047, 9.325], [1.978, 1.814, 9.764], [6.903, 2.877, 13.233], [4.669, 3.987, 9.37], [5.516, 5.202, 10.002], [3.598, 0.368, 7.958], [8.024, 10.09, 8.702], [2.269, 6.77, 10.642], [5.105, 7.208, 12.33], [4.524, 2.376, 6.268], [1.084, 0.961, 6.036], [5.212, 10.276, 5.952], [9.383, 9.387, 6.148], [9.07, 10.15, 11.589], [9.446, 5.743, 15.646], [3.508, 1.406, 11.836], [1.238, 4.073, 6.134], [2.177, 0.593, 8.746], [4.113, 4.438, 7.925], [3.97, 10.236, 13.882], [6.049, 7.687, 5.937], [3.572, 7.628, 10.224], [2.629, 0.649, 5.556], [8.296, 9.625, 10.25], [7.2, 1.464, 12.582], [6.734, 9.429, 7.938], [9.28, 9.691, 7.753], [1.032, 0.646, 7.624], [7.888, 3.343, 10.27], [1.449, 3.102, 12.095], [0.999, 7.742, 11.019], [10.432, 10.447, 5.455], [4.257, 4.004, 6.368], [8.724, 1.178, 12.046], [9.334, 0.497, 15.006], [1.347, 9.3, 10.939], [0.124, 10.249, 11.234], [0.467, 5.274, 8.766], [3.823, 10.409, 12.302], [8.839, 9.239, 12.926], [2.432, 9.465, 12.171], [6.55, 6.152, 6.251], [5.219, 9.677, 23.725], [7.685, 8.258, 22.382], [2.669, 9.801, 23.838], [3.166, 8.039, 17.948], [10.06, 3.081, 14.623], [0.009, 1.021, 21.89], [0.072, 2.089, 18.849], [10.192, 9.829, 23.881], [9.521, 1.254, 23.528], [0.165, 8.905, 17.617], [-0.149, 8.037, 21.748], [5.051, 2.075, 15.304], [9.288, 4.592, 23.395], [5.213, 9.048, 16.116], [7.172, 0.065, 17.526], [10.279, 6.33, 19.445], [3.62, 9.838, 19.982], [10.277, 5.053, 21.766], [2.78, 6.458, 23.766], [7.709, 4.406, 22.211], [4.03, 7.919, 19.836], [0.284, 2.917, 23.675], [8.154, 6.284, 23.856], [6.44, 9.862, 22.155], [0.522, 7.883, 14.725], [2.546, 9.767, 16.058], [5.08, 4.978, 21.69], [9.254, 10.304, 16.993], [5.249, 1.202, 21.919], [4.202, 7.138, 16.49], [3.924, 8.14, 23.276], [1.614, 2.913, 22.149], [3.728, 4.743, 20.063], [2.437, 8.168, 21.862], [1.325, 9.864, 22.232], [7.052, 0.006, 20.306], [3.976, 0.954, 23.529], [9.966, 8.239, 19.433], [3.422, 2.897, 20.72], [9.346, 7.933, 23.433], [0.094, 6.344, 23.737], [5.177, 8.079, 21.58], [2.514, 4.706, 21.921], [5.781, 8.36, 18.805], [5.502, 1.644, 24.537], [8.856, 4.042, 16.546], [9.388, 0.267, 19.018], [8.371, 2.864, 24.237], [6.65, 6.232, 22.338], [9.187, 4.776, 20.076], [7.76, 0.774, 22.807], [0.55, 3.34, 20.302], [4.043, 4.841, 23.43], [4.344, 0.327, 15.9], [8.027, 9.036, 15.616], [6.198, 6.824, 16.832], [3.847, 0.646, 17.755], [3.2, 2.918, 23.599], [5.773, 2.108, 19.112], [5.118, 5.95, 19.128], [0.937, 5.396, 13.981], [5.272, 6.67, 23.712], [2.454, 1.05, 22.007], [1.407, 6.368, 22.168], [3.976, 1.296, 19.765], [3.398, 7.433, 14.567], [5.732, 4.197, 24.217], [8.092, 4.988, 18.203], [2.011, 9.108, 14.332], [2.674, 6.403, 20.193], [2.007, 9.912, 18.191], [6.561, 2.711, 23.297], [0.59, 0.863, 16.954], [0.637, 1.601, 15.226], [7.47, 1.328, 19.07], [7.062, 4.046, 15.745], [0.304, 3.708, 17.48], [6.962, 0.282, 13.708], [2.969, 3.907, 18.362], [9.219, 4.561, 12.256], [1.403, 6.031, 16.456], [8.581, 2.758, 19.824], [6.684, 8.74, 17.268], [3.918, 6.189, 13.234], [4.752, 4.731, 13.712], [3.817, 5.196, 16.227], [0.194, 3.99, 13.154], [7.606, 6.228, 20.399], [1.868, 1.222, 19.162], [5.847, 3.496, 14.604], [1.094, 9.303, 19.963], [1.243, 0.468, 14.038], [8.194, 7.984, 18.263], [2.198, 4.279, 16.754], [6.894, 6.404, 18.632], [8.747, 2.066, 17.366], [2.111, 2.762, 15.604]]}, "run_times": ["melt and quench of 2 cells with the learned potential PET-MAD, 64 runs (169 atoms): 2,321 to 8,262 s each on 4 vCPUs (AMD EPYC, Intel Xeon).", "r²SCAN relaxation, 128 runs (169 atoms): 108 to 1,834 s each on 16 vCPUs (AMD EPYC, Intel Xeon).", "HSE06 single point, 4 runs (169 atoms): 456 to 996 s each on 16 vCPUs (AMD EPYC, Intel Xeon)."]}